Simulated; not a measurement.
{"formula": "RbClF2", "space_group": "P6_3/mmc", "property": "relaxed structure and formation energy", "method": {"name": "r²SCAN", "program": "dft", "known_error": "On oxides and halides in our tests, it missed measured formation enthalpies by 0.07 eV per atom and volumes by 1% on average. Its competing phases and elements may have used any of our builds. Put on one zero, their energies agreed within 0.13 meV per atom in nine of ten, but about one magnetic run in fifty ended in another state."}, "notes": ["A learned potential took the relaxation's first steps, and DFT finished it. No distortion of lower symmetry was looked for, except any that an order of spins or orbitals brings, so the crystal may be unstable against one.", "The hull is built from a list of measured and predicted phases of these elements, in the same method. Most of those were relaxed by a learned potential and then loosely by DFT, which in a few left the potential's cell as it was.", "The formation energy is relative to bcc Rb, Cl₂ molecules and F₂ molecules.", "The gap of a halide in r²SCAN is typically 25 to 35% too narrow, by our tests."], "values": {"formation_energy_eV_per_atom": -1.806, "energy_above_hull_meV_per_atom": 19, "cohesive_energy_eV_per_atom": 2.76, "band_gap_eV": 3.9, "gap_is_direct": true, "least_direct_gap_eV": 3.9, "density_g_per_cm3": 2.55, "volume_Å3_per_atom": 25.89, "magnetic_order": "none", "dimensions_of_bonding": 3, "is_polar": false, "nearest_neighbours_Å": {"Cl–F": 1.87, "Rb–F": 2.83}, "neighbours": {"Rb": "6 F at 2.83 Å", "Cl": "2 F at 1.87 Å (180° apart)", "F": "1 Cl at 1.87 Å and 3 Rb at 2.83 Å"}, "lowest_mixture_of_other_formulas": [{"formula": "RbClF4", "space_group": "C2/c", "share_of_atoms": 0.5, "formation_energy_eV_per_atom": -1.547, "structure_is_from": "Alexandria"}, {"formula": "RbClF", "space_group": "I4/mmm", "share_of_atoms": 0.5, "formation_energy_eV_per_atom": -2.001, "structure_is_from": "OQMD"}], "energy_above_that_mixture_meV_per_atom": -32}, "structure": {"cell": {"a": 4.633, "c": 11.142}, "sites": [["Rb", "2a", 0, 0, 0], ["Cl", "2c", "1/3", "2/3", 0.25], ["F", "4f", "1/3", "2/3", 0.0821]], "relaxed_in": "r²SCAN", "before_relaxation": {"source": "a calculated one from the Alexandria database", "space_group": "P6_3/mmc", "cell": {"a": 4.62, "c": 11.795}, "sites": [["Rb", "2a", 0, 0, 0], ["Cl", "2c", "1/3", "2/3", 0.25], ["F", "4f", "1/3", "2/3", 0.0897]]}}, "notes_on_the_results": {"notes": ["The crystal lies 19 meV per atom above another structure of this formula, one from our own calculations in space group R-3m. That structure has a formation energy of −1.825 eV per atom and 19.1 Å³ per atom, and is listed with 4 atoms in its primitive cell. On its own mesh of k-points, that structure's gap is 4.0 eV in r²SCAN.", "No moments survive from a start with parallel spins.", "The band gap is direct, at Γ."]}, "run_times": {"relaxation_and_ground_state": ["The learned potential PET-MAD, first guess at the structure, which DFT may not use (8 atoms): 13 s on 4 vCPUs (AMD EPYC).", "r²SCAN single point, 2 runs (8 atoms): 10 s (256 k-points) and 12 s (50 k-points, spin-polarised) on 4 vCPUs (Intel Xeon).", "r²SCAN relaxation (8 atoms, 50 k-points, 6 steps): 10 s on 4 vCPUs (Intel Xeon).", "r²SCAN single point with band energies, 2 runs (8 atoms, 50 k-points): 7 s (bands at 3 k-points) and 13 s (bands at 45 k-points) on 4 vCPUs (Intel Xeon).", "Together these used 4.3 vCPU-minutes."]}}